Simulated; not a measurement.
{"formula": "Hf4PtGe", "space_group": "P4/mcc", "property": "plasma frequency and Fermi velocity", "method": {"name": "r²SCAN", "program": "The DFT code and BoltzTraP2 26.3.1", "known_error": "In our tests on 28 metals, its plasma frequencies missed the measured ones by 13% in the median and were mostly too high, most of all in the magnets Fe and FeSn, at 1.7 and 2.6 times the measured."}, "notes": ["BoltzTraP2 interpolated the bands from 1440 irreducible k-points. The sums over the Fermi surface are at 300 K, without spin–orbit coupling. The plasma frequency is Drude's, unscreened. All electrons are taken to have one mean free path λ, which isn't calculated. Correlations that make electrons heavier are left out."], "values": {"plasma_frequency_eV": 2.94, "rms_fermi_velocity_1e5_m_per_s": 2.82, "resistivity_times_mean_free_path_1e-16_ohm_m2": 18.6, "lowest_plasma_frequency_eV": 2.09, "highest_plasma_frequency_eV": 4.16, "resistivity_times_mean_free_path_along_best_axis_1e-16_ohm_m2": 11.0, "resistivity_times_mean_free_path_along_worst_axis_1e-16_ohm_m2": 28.3}, "structure": {"cell": {"a": 6.594, "c": 5.395}, "sites": [["Hf", "8m", 0.1565, 0.3407, 0], ["Pt", "2a", 0, 0, 0.25], ["Ge", "2c", 0.5, 0.5, 0.25]], "relaxed_in": "r²SCAN", "starting_structure": "a calculated one from the Alexandria database"}, "ground_state": {"method": "r²SCAN", "program": "dft", "energy_above_hull_meV_per_atom": 47, "magnetic_order": "none"}, "notes_on_the_results": {"notes": ["The plasma frequency is 2.09 eV in the ab plane and 4.16 along c, with a root mean square of 2.94. On their own k-mesh, these sums have 0.82 states per eV and atom at the Fermi level.", "The resistivity times λ is 28.3 × 10⁻¹⁶ Ω m² in the ab plane and 11.0 along c, with a harmonic mean of 18.6."]}, "run_times": {"this_property": ["r²SCAN single point with band energies (12 atoms, 180 k-points, bands at 42 k-points): 34 s on 4 vCPUs (Intel Xeon).", "r²SCAN single point with band energies, 8 runs (12 atoms, 180 k-points): from 22 s (bands at 320 k-points) to 1.7 min (bands at 1,440 k-points) on 16 vCPUs, summing to 6.4 min.", "BoltzTraP2, band interpolation and Boltzmann transport, 5 runs (12 atoms): from 2 s (8 bands, 42 irreducible k-points) to 14 s (7 bands, 1,440 irreducible k-points) on 4 vCPUs (AMD EPYC), summing to 26 s.", "Together these used 1.8 vCPU-hours."]}}